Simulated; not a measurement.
{"property": "segregation of a dopant, solute or vacancy to a planar fault", "host": "Cu", "host_structure": "fcc", "fault": "coherent twin boundary on (1 1 1)", "guest": "Ir on a site of Cu", "series": ["Guests on sites of Cu at the coherent twin boundary on (1 1 1) in fcc Cu"], "definition": "A segregation energy is that of the cell with the guest at a site, less that with it at the reference, 8.3 Å from the fault's middle. A negative one means that the fault binds the guest.", "method": "r²SCAN, with plane waves and PAW, in a fixed periodic cell of 192 sites, in which the faults lie 17 Å apart and the guest 8.8 Å from its images. The learned potential PET-MAD, which knows no charge, relaxed 15 starts, with the guest or its neighbours pushed off each site. r²SCAN relaxed every atom, from each ideal site, keeping each start's symmetry. The plane waves faded out smoothly about a cutoff of 570 eV, with Gaussian smearing of 0.2 eV, and energies are taken to zero width. It was relaxed on 4×4×1 k-points, and its energy is on 7×7×2. The DFT code's search for lower electronic states ran on each final structure, on the coarser mesh, and included magnetic ones. PBEsol and RPBE repeated the main sites as single points on r²SCAN's structures, at 360 and 360 eV. The structures were scaled by 0.997 for PBEsol and 1.027 for RPBE, which brings the pure host to that functional's own volume. There is no spin–orbit coupling, and no vibration or temperature. Neighbours are listed out to 3.08 Å, or to 1.22 times the nearest one's distance if that is more.", "known_errors": "No segregation energy has been checked directly. The changes that they imply in an intrinsic fault's energy missed their check against four measured alloys of Cu and Ag, with 5 to 10% of solute: all fell, as measured, but the median error was 75% (8 mJ/m²), and the three of Cu fell too far. Wider or longer cells, or denser k-meshes, moved the energies of ten substitutional solutes in nonmagnetic elemental metals by 0.005 eV (5%) on average, and at most by 0.02. Larger cells weren't tried in compounds. A search with three times the starts and no symmetry changed one of 13 cases drawn at random, none of them an interstitial, by over 0.01 eV. That was Ni in TiN, by 0.06, which can leave its site in several directions. A metal's expansion is an estimate, corrected by the finer mesh's stress and a guessed stiffness, and can differ by 0.05 Å from its relaxed structure's.", "segregation_energy_on_the_site_nearest_the_fault's_middle_eV": {"r2SCAN": 0.011, "PBEsol": 0.01, "RPBE": 0.016}, "agreement": "A method is within 0.01 of zero, so the sign is unsure. They span 0.006, or 49% of their mean size.", "lowest_site_near_the_fault": {"height_ang": -4.13, "segregation_energy_eV": {"r2SCAN": -0.012, "PBEsol": -0.012, "RPBE": -0.008}}, "sites": [{"height_ang": 0.0, "segregation_energy_eV": {"r2SCAN": 0.011, "PBEsol": 0.01, "RPBE": 0.016}, "r2SCAN": {"without_the_guest": {"stacking": "hexagonal", "neighbours_ang": "12 Cu at 2.530", "bader_charge_e": 0.0}, "neighbours_ang": "6 Cu at 2.559, 6 Cu at 2.570", "move_off_the_site_ang": 0.0, "bader_charge_e": -0.67, "segregation_on_the_coarser_mesh_eV": 0.0}}, {"height_ang": -2.07, "segregation_energy_eV": {"r2SCAN": 0.011, "PBEsol": 0.011, "RPBE": 0.013}, "r2SCAN": {"without_the_guest": {"stacking": "cubic", "neighbours_ang": "9 Cu at 2.528, 3 Cu at 2.532", "bader_charge_e": 0.0}, "neighbours_ang": "9 Cu at 2.558, 3 Cu at 2.569", "move_off_the_site_ang": 0.01, "bader_charge_e": -0.68, "segregation_on_the_coarser_mesh_eV": 0.006}}, {"height_ang": -4.13, "segregation_energy_eV": {"r2SCAN": -0.012, "PBEsol": -0.012, "RPBE": -0.008}, "r2SCAN": {"without_the_guest": {"stacking": "cubic", "neighbours_ang": "12 Cu at 2.528", "bader_charge_e": 0.0}, "neighbours_ang": "6 Cu at 2.557, 6 Cu at 2.563", "move_off_the_site_ang": 0.0, "bader_charge_e": -0.68, "segregation_on_the_coarser_mesh_eV": -0.005}}, {"height_ang": -6.2, "segregation_energy_eV": {"r2SCAN": -0.004}, "r2SCAN": {"without_the_guest": {"stacking": "cubic", "neighbours_ang": "12 Cu at 2.528", "bader_charge_e": 0.0}, "neighbours_ang": "6 Cu at 2.557, 6 Cu at 2.563", "move_off_the_site_ang": 0.0, "bader_charge_e": -0.68, "segregation_on_the_coarser_mesh_eV": 0.002}}, {"height_ang": -8.26, "role": "the reference", "stands_at_eV": 0.0, "r2SCAN": {"without_the_guest": {"stacking": "cubic", "neighbours_ang": "12 Cu at 2.528", "bader_charge_e": 0.0}, "neighbours_ang": "6 Cu at 2.558, 6 Cu at 2.564", "move_off_the_site_ang": 0.0, "bader_charge_e": -0.68}}], "change_in_the_fault's_energy_for_each_percent_of_those_sites_mJ_per_m2": {"about": "It's an estimate for dilute guests spread at random, with no segregation. One part sums the energies on the 5 atomic planes of Cu nearest the fault, and is uncertain by about 0.7, from the reference alone. The other is from the fault's own stress, as each per cent changes the lattice by +0.109%, taken as alike along all axes.", "r2SCAN": 0.4, "its_parts": {"from_the_sites": 0.3, "from_the_lattice": 0.2}}, "relaxation_volume_at_the_reference_from_the_cell's_pressure_r2SCAN_ang3": 3.8, "clean_fault_r2SCAN": {"energy_mJ_per_m2": 24.3, "expansion_along_the_normal_ang": 0.01, "volume_for_each_site_ang3": 11.43}, "perfect_crystal_r2SCAN": {"space_group": "Fm-3m (225)", "unstrained_cell_to_which_the_indices_refer": {"a_ang": 3.576, "b_ang": 3.576, "c_ang": 3.576, "alpha": 90.0, "beta": 90.0, "gamma": 90.0}, "bulk_modulus_at_fixed_shape_and_sites_GPa": 162}, "structures_r2SCAN": {"about": "The atoms are those nearest the guest, in Å from it, with z along the fault's normal.", "cell_ang": [[7.585, -4.379, 0.0], [0.0, 8.759, 0.0], [0.0, 0.0, 33.043]], "at_a_height_of_0.0_ang": ["Ir 0.000 0.000 0.000", "Cu 1.288 2.211 0.000", "Cu 2.559 0.010 0.000", "Cu -1.270 -2.221 0.000", "Cu 1.270 -2.221 0.000", "Cu -2.559 0.010 0.000", "Cu -1.288 2.211 0.000", "Cu -1.278 0.738 -2.103", "Cu -1.278 0.738 2.103", "Cu 0.000 -1.476 -2.103", "Cu 0.000 -1.476 2.103", "Cu 1.278 0.738 -2.103", "Cu 1.278 0.738 2.103", "Cu -2.526 -1.459 -2.075", "Cu -2.526 -1.459 2.075", "Cu 2.526 -1.459 -2.075", "Cu 2.526 -1.459 2.075", "Cu 0.000 2.917 -2.075", "Cu 0.000 2.917 2.075", "Cu -3.779 -2.182 0.000", "Cu 0.000 4.364 0.000", "Cu 3.779 -2.182 0.000", "Cu -2.536 2.923 -2.077", "Cu -2.536 2.923 2.077", "Cu 1.263 -3.658 -2.077", "Cu 1.263 -3.658 2.077", "Cu -1.265 -0.730 -4.152", "Cu -1.265 -0.730 4.152", "Cu 0.000 1.461 -4.152", "Cu 0.000 1.461 4.152"], "at_the_reference": ["Ir 0.000 0.000 0.000", "Cu 1.279 2.215 0.000", "Cu 2.558 0.000 0.000", "Cu -1.279 -2.215 0.000", "Cu 1.279 -2.215 0.000", "Cu -2.558 0.000 0.000", "Cu -1.279 2.215 0.000", "Cu 1.280 0.739 -2.095", "Cu -1.280 -0.739 2.095", "Cu 1.280 -0.739 2.095", "Cu 0.000 -1.478 -2.095", "Cu 0.000 1.478 2.095", "Cu -1.280 0.739 -2.095", "Cu 2.531 1.461 2.074", "Cu -2.531 -1.461 -2.074", "Cu 0.000 -2.922 2.074", "Cu 2.531 -1.461 -2.074", "Cu -2.531 1.461 2.074", "Cu 0.000 2.922 -2.074", "Cu 3.793 2.190 0.000", "Cu 0.000 4.379 0.000", "Cu 3.793 -2.190 0.000", "Cu 2.534 -2.924 2.072", "Cu 1.265 -3.656 -2.072", "Cu -1.265 3.656 2.072", "Cu -2.534 2.924 -2.072", "Cu 1.265 0.730 4.145", "Cu -1.265 -0.730 -4.145", "Cu 0.000 -1.460 4.145", "Cu 1.265 -0.730 -4.145"]}, "run_times": ["r²SCAN relaxation of the perfect crystal, in the DFT code (1 atoms): 12 s on 8 vCPUs (AMD EPYC).", "r²SCAN relaxation of a fault, with single points of it and of the perfect crystal, in the DFT code, in which at least one calculation stopped for want of memory (16 atoms): 551 s on 16 vCPUs (AMD EPYC).", "a search of a guest's sites and forms on the learned potential PET-MAD (192 atoms): 72 s on 16 vCPUs (AMD EPYC).", "r²SCAN runs of the wide cell without a guest, in the DFT code, 2 runs (192 atoms): 151 to 359 s each on 16 vCPUs (AMD EPYC).", "r²SCAN relaxation and single point of a guest at one site, in the DFT code, 5 runs (192 atoms): 1,051 to 1,841 s each on 32 vCPUs (AMD EPYC, Intel Xeon).", "PBEsol search for the perfect crystal's volume, in the DFT code (1 atoms): 4 s on 8 vCPUs (AMD EPYC).", "PBEsol single points on r²SCAN's structures, in the DFT code, 4 runs (192 atoms): 641 to 1,644 s each on 16 vCPUs (AMD EPYC).", "RPBE search for the perfect crystal's volume, in the DFT code (1 atoms): 6 s on 8 vCPUs (AMD EPYC).", "RPBE single points on r²SCAN's structures, in the DFT code, 4 runs (192 atoms): 606 to 909 s each on 16 vCPUs (AMD EPYC)."]}